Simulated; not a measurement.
{"formula": "MgNi2", "space_group": "P6_3/mmc", "property": "optical response and colour of a metal", "method": {"name": "r²SCAN", "program": "dft", "known_error": "In our tests on 21 metals, its reflectance near 633 nm missed the measured one by 4 percentage points in the median, but by 19 to 28 in copper, TiN and AuAl₂, and in an earlier test by 38 in VN."}, "notes": ["The spectrum is that of independent particles, without local fields or spin–orbit coupling. The free electrons' damping isn't calculated, but taken as 0.1 eV. The transitions between bands are smeared by 0.1 eV, and their lifetimes, which would smooth peaks and dips, are left out.", "A reflectance is a flat surface's at normal incidence, and the colour is that of its mirror reflection in daylight. They and ε are means over polarisations. The film is free-standing and has that mean ε, and the sunlight is AM1.5G. The sphere is far smaller than the wavelength, and a value for a range is a mean over photon energy.", "These are the figures of the magnetic order that is given, and can change much with that order. The plasma energy and colour can be far off if the moments are false.", "The lowest plasmon is taken as the first energy at which ε₁ rises through zero with an ε₂ under 2, or under 5 if that zero is sharp. The strongest peak of energy loss can lie far higher. Over 8 eV ε₁ often grazes zero, so the plasmon can be many eV wide, and another zero could have counted. Its energy hasn't been tested against measurement."], "caution": "The crystal's structure or ground state is in some doubt; see the notes after the results.", "structure": {"cell": {"a": 4.758, "c": 15.648}, "sites": [["Mg", "4e", 0, 0, 0.093], ["Mg", "4f", "1/3", "2/3", 0.1558], ["Ni", "4f", "1/3", "2/3", 0.6254], ["Ni", "6g", 0.5, 0, 0], ["Ni", "6h", 0.8358, 0.6716, 0.25]], "relaxed_in": "r²SCAN", "starting_structure": "a measured one from the Crystallography Open Database"}, "values": {"unscreened_plasma_energy_of_free_electrons_eV": 3.48, "least_unscreened_plasma_energy_over_polarisations_eV": 2.29, "polarisation_of_plasmon_and_onset": "across c", "lowest_plasmon_eV": 11.37, "interband_onset_eV": null, "reflectance_percent": {"450 nm": 57, "550 nm": 63, "633 nm": 66, "650 nm": 66}, "permittivity_at_633_nm": {"ε1": -11, "ε2": 18}, "interband_ε2": {"0.5 eV": 126, "0.75 eV": 63, "1 eV": 40, "1.25 eV": 33, "1.5 eV": 26, "2 eV": 17, "3 eV": 8.7, "5 eV": 6.4}, "plasmonic_quality_−ε1/ε2_at_633_nm": 0.6, "colour_CIELAB": {"L*": 83, "a*": 0, "b*": 6, "C*": 6}, "sunlight_absorbed_by_an_opaque_piece_percent": 33, "daylight_through_a_10_nm_film_percent": 27, "width_of_hyperbolic_range_eV": 0.0, "absorption_of_a_small_sphere_in_water_um2_per_um3": {"400 to 700 nm": 21, "700 to 1350 nm": 4.2}, "mean_interband_ε2_from_800_to_2500_nm": 51}, "ground_state": {"method": "r²SCAN", "program": "dft", "energy_above_hull_meV_per_atom": 0, "magnetic_order": "ferromagnetic", "kind_of_order_is_decided_in_this_method": false}, "notes_on_the_results": {"notes": ["The free electrons' plasma energy is 3.48 eV (3.9 across c and 2.3 along c). The plasmon is given for light polarised across c, where the crystal conducts best. That polarisation's ε₁ first rises through zero at 3.70 eV, but with an ε₂ of 8.5 that is too damped to count as a plasmon. The lowest zero that is sharp, or has little loss, is the plasmon at 11.37 eV.", "Up to 8 eV, the mean ε₂ of the transitions between bands has a local peak of 10 at 4.4 eV. For light polarised across c, the ε₂ of the transitions between bands is already over 1 at 0.3 eV, the lowest energy that is looked at, so no onset is given. A clear window, in which it stays under 1 just above the plasmon, is looked for only where the plasmon lies under 5 eV.", "The absorption of a small sphere of it in water has no strong, clear peak between 0.5 and 5 eV, but rises to 78 μm² per μm³ by 5 eV. The sphere's plasmon needs ε₁ near −3.5 and a small ε₂.", "From 3.98 eV to 4.21 eV, ε₁ is negative for one polarisation and positive for another, and that is the widest of several such stretches. But to count as hyperbolic it has to be larger in size than ε₂ in both, and no such range is 0.05 eV wide. Within that stretch it comes nearest at 4.08 eV, where ε is −1.5 + 10i across c and 0.74 + 8.4i along c.", "The remaining notes are on the crystal's structure and ground state.", "The magnetic order is undecided, since the lowest states are too close to rank with confidence. DFT often gives a metal weak moments that the real one lacks, so this one's may not be real."]}, "run_times": {"this_property": ["r²SCAN single point with independent-particle optics (24 atoms, 484 k-points, 177 empty bands, spin-polarised): 2.0 h on 16 vCPUs (AMD EPYC)."]}}